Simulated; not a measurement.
{"formula": "Ca2(HF)2(AsF6)(HF2)2F", "space_group": "P4_322", "property": "band gap", "method": {"name": "HSE06, without phonons or spin–orbit coupling, but for the values that name the coupling", "program": "dft"}, "structure": {"cell": {"a": 7.151, "c": 17.485}, "sites": [["Ca", "8d", 0.259, 0.2719, 0.4634], ["As", "4a", 0, 0.2207, 0], ["H", "8d", 0.1101, 0.3677, 0.6268], ["H", "8d", 0.3842, 0.462, 0.3098], ["F", "4b", 0.5, 0.5137, 0], ["F", "8d", 0.0479, 0.1692, 0.2378], ["F", "8d", 0.0491, 0.2211, 0.9031], ["F", "8d", 0.0558, 0.2949, 0.5714], ["F", "8d", 0.1679, 0.3912, 0.0153], ["F", "8d", 0.1687, 0.4367, 0.6784], ["F", "8d", 0.2923, 0.437, 0.3504]], "relaxed_in": "r²SCAN", "starting_structure": "a measured one from the Crystallography Open Database"}, "values": {"band_gap_eV": 8.0, "gap_type": "direct", "valence_top_at": "Γ", "conduction_bottom_at": "Γ", "least_direct_gap_eV": 8.0, "band_gap_with_spin_orbit_eV": 8.0}, "ground_state": {"method": "r²SCAN", "program": "dft", "energy_above_hull_meV_per_atom": 0, "band_gap_eV": 6.44, "magnetic_order": "none"}, "notes_on_the_results": {"notes": ["Spin–orbit coupling doesn't change the gap in r²SCAN on this structure, and so is taken not to change HSE06's."], "on_the_method": {"known_error": "In our tests on 19 halides to which it gave over 6 eV, HSE06 was 2 eV narrower than the measured gap on average."}}, "run_times": {"this_property": ["HSE06 single point with band energies (80 atoms, 8 k-points, bands at 3 k-points): 77 s on 32 vCPUs (Intel Xeon).", "r²SCAN+SOC single point with band energies (80 atoms, 16 k-points, with a search for the band edges over many further k-points): 6.5 min on 16 vCPUs (AMD EPYC).", "Together these used 2.4 vCPU-hours.", "Of these, the runs added for a study of the band edges with spin–orbit coupling (methods run: r²SCAN+SOC) used 1.7 vCPU-hours.", "A calculation may also rest on runs that weren't added for it."]}}